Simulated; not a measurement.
{"formula": "NaCd2GaTe4", "space_group": "I-42m", "property": "refractive index and optical absorption", "method": {"name": "r²SCAN+rVV10 by independent particles, moved to HSE06's gap, without excitons, local fields, phonons or spin–orbit coupling", "program": "dft", "known_error": "In our tests on 54 crystals with direct gaps over 1.2 eV, it missed the refractive index measured below the gap by 3% on average, while Abbe numbers were about a quarter too high, and absorption near the edge was often only half the measured."}, "notes": ["If p, d or f levels of Te form a band edge, spin–orbit coupling mixes them, which can shrink the spread between polarisations.", "The onsets share the error of HSE06's gap. In our tests on 150 semiconductors to which it gave 1 to 4 eV, HSE06 missed the measured gap by 0.3 eV on average, and was up to about 1 eV too narrow in ionic ones.", "The remaining notes are on the crystal's structure and ground state.", "The gap in r²SCAN+rVV10 is typically 20 to 30% too narrow, by our tests.", "With spin–orbit coupling a gap in r²SCAN+rVV10 is usually too narrow, so it needn't be nearer the real one than the gap without."], "caution": "Some of these results are doubtful; see the notes after them.", "structure": {"cell": {"a": 6.752, "c": 11.956}, "sites": [["Na", "2a", 0, 0, 0], ["Cd", "4d", 0, 0.5, 0.25], ["Ga", "2b", 0, 0, 0.5], ["Te", "8i", 0.2263, 0.2263, 0.3773]], "relaxed_in": "r²SCAN+rVV10", "starting_structure": "a calculated one from the Alexandria database"}, "values": {"refractive_index_at_long_wavelengths": 2.6, "electronic_permittivity": 6.75, "refractive_index_at_589_nm": 3.0, "refractive_index_at_589_nm_by_polarisation": {"across c": 3.02, "along c": 2.96}, "birefringence_at_long_wavelengths": 0.021, "birefringence_at_589_nm": 0.053, "abbe_number": null, "onset_of_direct_absorption_at_1_per_μm_eV": 1.97, "onset_above_band_gap_eV": 0.18, "onset_of_direct_absorption_at_10_per_μm_eV": 2.81, "direct_absorption_at_589_nm_per_μm": 2.6, "efficiency_of_an_ideal_solar_cell_0.5_μm_thick_by_direct_absorption_percent": 22.7}, "ground_state": {"method": "r²SCAN+rVV10", "program": "dft", "energy_above_hull_meV_per_atom": 27, "magnetic_order": "none"}, "notes_on_the_results": {"notes": ["Every transition is moved up by 0.39 eV, which makes the least direct gap 1.79 eV, as in HSE06. That is also its band gap.", "The transition across r²SCAN+rVV10's least direct gap, at Γ, is allowed: its Kane energy 2|p|²/m is 3.23 eV, as a mean over polarisations (0.00 across c and 9.7 along c).", "Some polarisation reaches 1 per μm at 1.82 eV, and at 2.03 eV all of them do, a spread of 0.21 eV. By axis, it is first reached at 2.03 eV across c and 1.82 eV along c.", "Up to 9 eV, the mean ε₂, smoothed by 0.1 eV, has peaks of 8.6 at 3.8 eV, 9.0 at 4.3 eV, 10 at 5.2 eV and 8.4 at 6.2 eV.", "Light of 589 nm lies above the direct gap, so the index there is the real part of a complex one, which we haven't tested and which can change fast with the wavelength. The mean index rises by 0.2186 from 656 to 486 nm, for an Abbe number of 9.1, which doesn't count, since the crystal absorbs at or near those wavelengths.", "Sunlight (AM1.5G) offers 19.9 mA/cm² above the band gap of 1.79 eV, of which a film 500 nm thick on a mirror, with no reflection at its front, absorbs 16.6. With only the radiative loss of a perfect absorber with that gap, a film's efficiency would be 22.7%.", "Spin–orbit coupling, which is left out, narrows the least direct gap by 0.24 eV, and may move the onsets by as much. The absorption at 589 nm could then be much stronger."]}, "run_times": {"this_property": ["HSE06 single point with band energies (8 atoms, 75 k-points, bands at 2 k-points): 18 s on 16 vCPUs (AMD EPYC).", "r²SCAN+rVV10 single point with independent-particle optics (8 atoms, 75 k-points, 111 bands, k·p interpolation between the k-points): 70 s on 4 vCPUs (Intel Xeon).", "r²SCAN+rVV10 single point with independent-particle optics (8 atoms, 75 k-points, 1 k-point for the optics, 14 empty bands): 43 s on 4 vCPUs (Intel Xeon).", "Together these used 12 vCPU-minutes."]}}